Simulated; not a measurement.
{"formula": "LiInS2", "space_group": "Pna2_1", "property": "relaxed structure and ground state", "method": {"name": "r²SCAN", "program": "dft", "in_general": "The crystal is relaxed with density functional theory in a plane-wave PAW code, using r²SCAN, a meta-GGA functional, with spin. DFT starts from a learned potential's guess (PET-MAD or PET-OMat) where that lies near the starting structure, and from the starting structure too where the guess goes far. A few collinear magnetic orders are tried wherever a moment survives, and the relaxation keeps the starting symmetry unless such an order lowers it. All this is at 0 K, for perfectly ordered crystals, without zero-point energy, spin–orbit coupling, a Hubbard U or long-range dispersion forces."}, "values": {"volume_Å3_per_atom": 22.9, "density_g_per_cm3": 3.37, "formation_energy_eV_per_atom": -1.135, "cohesive_energy_eV_per_atom": 3.61, "band_gap_eV": 2.76, "least_direct_gap_eV": 2.76, "magnetic_order": "none"}, "structure": {"cell": {"a": 6.934, "b": 8.095, "c": 6.527}, "sites": [["Li", "4a", 0.0852, 0.1242, 0], ["In", "4a", 0.0812, 0.6256, 0.0019], ["S", "4a", 0.081, 0.6279, 0.3818], ["S", "4a", 0.083, 0.1231, 0.3751]], "relaxed_in": "r²SCAN", "starting_structure": "a measured one from the Crystallography Open Database", "before_relaxation": {"space_group": "Pna2_1", "cell": {"a": 6.887, "b": 8.05, "c": 6.474}, "sites": [["Li", "4a", 0.0912, 0.1121, 0], ["In", "4a", 0.0805, 0.6256, 0.0119], ["S", "4a", 0.0802, 0.6296, 0.3923], ["S", "4a", 0.0842, 0.1263, 0.3862]]}}, "measured": ["Measured at an unlisted temperature: a = 6.887 Å, b = 8.050 Å and c = 6.474 Å (Doklady Akademii Nauk SSSR 280, 398, 1985; COD 1508502). The relaxed volume is 2.1% larger. In the measured cell, the relaxed fractional coordinates put every atom within 0.12 Å of its measured place."], "notes_on_the_results": {"notes": ["Relaxed LiInS₂: space group Pna2_1, 16 atoms in the primitive cell, 22.90 Å³ per atom, 3.37 g/cm³", "Neighbours: Li has 4 S (2 at 2.44, 1 at 2.45 and 1 at 2.46 Å) [LiS₄ tetrahedron]. In has 4 S (3 at 2.47 and 1 at 2.48 Å) [InS₄ tetrahedron]. S1 has 2 Li at 2.44 Å and 2 In at 2.47 and 2.48 Å. S2 has 2 Li at 2.45 and 2.46 Å and 2 In at 2.47 Å. The shortest Li–In distance is 3.99 Å.", "Formation energy: −1.135 eV per atom, from bcc Li (space group Im-3m), tetragonal In (space group I4/mmm) and orthorhombic S₈ (space group Fddd).", "Magnetism: no moments survive from a start with parallel spins.", "Band gap (r²SCAN): 2.76 eV, direct, at Γ."]}, "run_times": {"this_calculation": ["r²SCAN single point, 2 runs (16 atoms): 21 s (120 k-points) and 23 s (36 k-points, spin-polarised) on 4 vCPUs.", "r²SCAN relaxation (16 atoms, 36 k-points, 4 steps): 15 s on 4 vCPUs (AMD EPYC 9R45).", "r²SCAN single point with band energies, 2 runs (16 atoms, 36 k-points): 14 s (bands at 4 k-points) and 39 s (bands at 66 k-points) on 4 vCPUs (Intel Xeon 6975P-C).", "Together these used 7.5 vCPU-minutes."]}}